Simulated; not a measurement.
{"formula": "Zr3Ti13", "space_group": "Amm2", "property": "plasma frequency and Fermi velocity", "method": {"name": "r²SCAN", "program": "The DFT code and BoltzTraP2 26.3.1", "known_error": "In our tests on 28 metals, its plasma frequencies missed the measured ones by 13% in the median and were mostly too high, most of all in the magnets Fe and FeSn, at 1.7 and 2.6 times the measured."}, "notes": ["BoltzTraP2 interpolated the bands from 848 irreducible k-points. The sums over the Fermi surface are at 300 K, without spin–orbit coupling. The plasma frequency is Drude's, unscreened. All electrons are taken to have one mean free path λ, which isn't calculated. Correlations that make electrons heavier are left out."], "structure": {"cell": {"a": 6.003, "b": 9.493, "c": 10.371}, "sites": [["Zr", "2a", 0, 0, 0], ["Zr", "4c", 0.2545, 0, 0.2614], ["Ti", "2a", 0, 0, 0.51], ["Ti", "2b", 0.5, 0, 0.0016], ["Ti", "2b", 0.5, 0, 0.5096], ["Ti", "4c", 0.2511, 0, 0.7488], ["Ti", "4d", 0, 0.2449, 0.8346], ["Ti", "4e", 0.5, 0.2398, 0.8419], ["Ti", "8f", 0.2554, 0.2445, 0.5866]], "relaxed_in": "r²SCAN", "starting_structure": "a calculated one from the Alexandria database"}, "values": {"plasma_frequency_eV": 3.13, "rms_fermi_velocity_1e5_m_per_s": 2.81, "resistivity_times_mean_free_path_1e-16_ohm_m2": 14.9, "lowest_plasma_frequency_eV": 2.96, "highest_plasma_frequency_eV": 3.28, "resistivity_times_mean_free_path_along_best_axis_1e-16_ohm_m2": 13.2, "resistivity_times_mean_free_path_along_worst_axis_1e-16_ohm_m2": 17.4}, "ground_state": {"method": "r²SCAN", "program": "dft", "energy_above_hull_meV_per_atom": 56, "magnetic_order": "none"}, "notes_on_the_results": {"notes": ["The plasma frequency is 3.28 eV along a, 3.16 along b and 2.96 along c, with a root mean square of 3.13. On their own k-mesh, these sums have 0.88 states per eV and atom at the Fermi level.", "The resistivity times λ is 13.2 × 10⁻¹⁶ Ω m² along b, 14.8 along a and 17.4 along c, with a harmonic mean of 14.9."]}, "run_times": {"this_property": ["r²SCAN single point with band energies, 7 runs (16 atoms, 180 k-points): from 32 s (bands at 54 k-points) to 1.8 min (bands at 320 k-points) on 16 vCPUs, summing to 6.8 min.", "BoltzTraP2, band interpolation and Boltzmann transport, 4 runs (16 atoms, 16 bands): from 4 s (128 irreducible k-points) to 7 s (848 irreducible k-points) on 4 vCPUs (Intel Xeon), summing to 20 s.", "Together these used 1.8 vCPU-hours."]}}